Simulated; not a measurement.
{"formula": "Bi2Te3", "space_group": "C2/m", "property": "point defect", "of": {"defect": "Te on Bi's site", "site": ["Bi", "4i", 0.2319, 0, 0.6937]}, "method": {"name": "HSE06 supercell at one k-point, with the atoms held where r²SCAN+rVV10 left them after a search in PBEsol, and corrected for its size", "program": "VASP 6.6.1, with our DFT code for the band gap and the permittivities, and pydefect 0.10.1 for the correction", "known_error": "This sort of defect wasn't checked systematically, but donors' levels deeper than 0.1 eV were 0.3 eV from measured ones on average, and anion vacancies' 0.5 eV."}, "notes": ["Charges from +1 to −1 were calculated, in a supercell of 50 atoms whose images lie 10.2 Å apart. There, at one mean-value k-point, away from Γ, VASP relaxed ten defect structures with PBEsol, and then, with r²SCAN+rVV10, the best at each charge that the defect held. A relaxation stops, often at its first step in the second functional, once it is predicted to gain under 4 meV more in the first or 8 meV in the second, and that gain is counted. One that runs out of steps may have up to 50 meV left. The size correction (after Kumagai and Oba) uses a static permittivity of 20 to 104 by axis, from our DFT code's perturbation theory with r²SCAN. That functional gives this crystal a direct gap of only 0.52 eV, so the permittivity is a rough one, from a coarse k-mesh that avoids the points of high symmetry. Of two sites it is on the one that is lowest at a charge of +1, by 0.08 eV in PBEsol. Its other charges were started only there, and on another site its levels may differ.", "A shallow level's depth isn't the hybrid's own, since the model takes its mass and permittivity from the study in r²SCAN.", "The remaining notes are on the crystal's structure and ground state.", "Without spin–orbit coupling, the gap in r²SCAN+rVV10 of a compound of Pb, Bi or Po can be far wider than the real one, as it is in PbTe and Bi₂Te₃.", "With spin–orbit coupling a gap in r²SCAN+rVV10 is usually too narrow, so it needn't be nearer the real one than the gap without."], "caution": "Some of these results are doubtful; see the notes after them.", "values": {"host_band_gap_eV": 0.54, "stable_charges": [1, 0], "transition_levels": [{"charges": "+1/0", "above_valence_band_eV": 0.54, "below_conduction_band_eV": 0.0, "kind": "shallow donor"}]}, "structure": {"cell": {"a": 15.743, "b": 4.322, "c": 10.221, "beta": 94.42}, "sites": [["Bi", "4i", 0.0225, 0, 0.2891], ["Bi", "4i", 0.2319, 0, 0.6937], ["Te", "4i", 0.1737, 0, 0.1364], ["Te", "4i", 0.3641, 0, 0.5049], ["Te", "4i", 0.4288, 0, 0.1387]], "relaxed_in": "r²SCAN+rVV10", "starting_structure": "a calculated one from the Materials Cloud three-dimensional crystals database, as copied in the data set Massive Atomic Diversity"}, "ground_state": {"method": "r²SCAN+rVV10", "program": "our DFT code", "energy_above_hull_meV_per_atom": 66, "magnetic_order": "none"}, "notes_on_the_results": {"notes": ["VASP then ran HSE06 on three of the defect's structures and on the perfect cell, with the atoms held. Those are the states that were stable in r²SCAN or might become so, and the hybrid hasn't tested any other charge. The valence-band top is the perfect cell's highest level, moved by r²SCAN's step from its k-point to the true top, and the gap of 0.5 eV is HSE06's by our DFT code. Spin–orbit coupling is left out, and may narrow that gap by up to about 1 eV.", "As the Fermi level rises through the gap, the defect's charge goes from +1 to 0. (+1/0) is shallow: no deeper state of its electron was found, and a hydrogen-like model with a calculated band mass of 0.15 free-electron masses binds it by under 0.01 eV. No negative state was found to be stable in the gap (though the crossing (+1/−1) lies only 0.07 eV inside the conduction band).", "Counting from the valence-band top, the study from r²SCAN+rVV10's energies, in the same gap, has (+1/0) shallow, under 0.01 eV from the conduction-band bottom by a hydrogen-like model.", "At a charge of +1, it has 5 Te at 2.93 to 3.15 Å, where Bi had 5 Te at 2.95 to 3.26 Å, and lies 0.4 Å off the site, and one Te atom has moved 0.7 Å away from the defect's site.", "At a charge of −1 at least one starting structure didn't settle, or rearranged the whole cell, and is left out.", "Places off the site weren't searched at a charge of +1, and so small an ion may lie lower at one. Only the nearest neighbours are listed, so longer bonds may be left out.", "The remaining notes are on the crystal's structure and ground state.", "The crystal lies 66 meV per atom above another structure of this formula, a measured one (COD 9012064) in space group R-3m."]}, "run_times": {"this_property": ["Our DFT code, r²SCAN single point, 2 runs (10 atoms): 9 s (36 k-points) and 16 s (120 k-points) on 4 vCPUs (AMD EPYC).", "Our DFT code, r²SCAN single point with band energies, 3 runs (10 atoms, 81 k-points): from 9 s (bands at 47 k-points) to 14 s (bands at 132 k-points) on 16 vCPUs, summing to 35 s.", "Our DFT code, r²SCAN single point with band energies, 2 runs (10 atoms): 14 s (60 k-points, bands at 4 k-points) and 16 s (81 k-points, bands at 20 k-points) on 4 vCPUs (AMD EPYC).", "Our DFT code, HSE06 single point with band energies (10 atoms, 60 k-points, bands at 8 k-points): 5.0 min on 16 vCPUs (Intel Xeon).", "Our DFT code, r²SCAN DFPT permittivity and Born charges with their ground state (10 atoms, 30 k-points): 2.4 min on 16 vCPUs (AMD EPYC).", "Our DFT code, r²SCAN DFPT Γ-point phonons with their ground state (10 atoms, 30 k-points): 7.5 min on 16 vCPUs (AMD EPYC).", "pydefect, finite-size charge corrections, 11 runs: 2 to 3 s each on 4 vCPUs, summing to 30 s.", "Its runs, timed or not, include those on the perfect crystal, and the semilocal search for the defect's structures."]}}